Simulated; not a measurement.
{"title": "Ligand's decomposition on a metal, on bare W(110): first Et is adsorbed alone; and in this step it breaks at its C–H bond", "sort": "ligand's decomposition on a metal", "process": "Steps of this sort occur in chemical vapour and atomic layer deposition. These molecules and this surface are one of many combinations that were calculated for comparison, and need not be a working process.", "equation": "Et* → CH₂=CH₂* + H*", "notation": "A star marks what is bound to the surface.", "surface": "bare W(110), carrying the product of C₂H₆ → Et* + H", "molecules": ["C₂H₆, ethane"], "series": [{"series": "on several surfaces: first Et is adsorbed alone; and in this step it breaks at its C–H bond", "what_changes": "the surface", "here": "bare W(110)"}, {"series": "on bare W(110): first L is adsorbed alone; and in this step it breaks at its C–H bond", "what_changes": "the ligand L", "here": "Et"}], "method": {"slab": "The slab was cut from the bulk crystal, with 4 atomic layers. The lowest 2 are held at the bulk's places. The cell has r²SCAN+rVV10's own lattice constants. For this record DFT relaxed all but the 32 held atoms of the slab's 71 (W₆₄C₂H₅), in a periodic cell of 10.95 by 10.95 Å at 109° (1.13 nm²) that is 22.5 Å high.", "dft": "Plane-wave PAW DFT in our DFT code, with a cutoff of 510 eV (around which the plane waves fade out), a 3×3 mesh of k-points centred on Γ, Gaussian smearing of 0.2 eV and a dipole correction. Structures were converged on r²SCAN+rVV10's own forces, to 0.03 eV/Å unless a doubt says otherwise, by our optimiser, in which a learned potential only chooses the next point. Each energy is then a single point with a search for lower electronic states, magnetic ones included. The values in rev-vdW-DF2 and RPBE are such single points on r²SCAN+rVV10's structures, and not those methods' own minima or saddles. RPBE has no dispersion term, so can put a state that dispersion binds, as it does a large adsorbed molecule, far too high.", "search": "Paths were searched with the potential PET-MAD (PET-MAD-S 1.6, learned from r²SCAN without spin), with D3(BJ) added. From 9 choices of reacting atoms it relaxed 212 poses with the bonds half made, tried to climb from 24 of them to saddles, and drove the bonds from 20 other starts, and found 22 paths, repeats included. The choices were of these sorts: with the ligand's H brought to a W atom bonded to two C and ten W; with the ligand's H brought to a W atom bonded to ten W; with the ligand's H brought to a W atom bonded to one C and ten W. A second learned potential made 143 further searches for saddles. 5 of the lowest paths were then tried in DFT. The record gives one that runs downhill from the gas if there is one, and otherwise the lowest, preferring those without side reactions. Each saddle has a negative curvature in DFT, and was followed down on both sides. A lower path, or another reaction altogether, may exist.", "zero_point_terms": "They are harmonic, from the vibrations of 10 atoms at and around the reacting bonds, with all the others held. Each is for r²SCAN+rVV10's own states, and needn't suit a method whose value is between others.", "warnings": "The optimiser's points go through the program's interface for dynamics, which can warn of a trajectory's energy whenever the search jumps to an unrelated structure. A real change of electronic state at a given structure shows against its single point, and is then listed as a doubt."}, "known_errors": ["This sort of step passed our check against measurements. Against 3 measured barriers to breaking a C–H bond of an alkyl or of formate, on Cu and Al, with zero-point terms added, r²SCAN+rVV10 was off by 0.17 eV on average (16% of their mean size), and too low in each. On the same structures the error was 0.20 eV (19%) in rev-vdW-DF2, 0.23 eV (22%) in RPBE. Of 2 differences over 0.3 eV between those cases, r²SCAN+rVV10 had the right sign in 2, and was off by 0.21 eV (30%) on average. One reference rests on a desorption peak with an assumed prefactor, and no other bond or metal was checked.", "In 97 random steps of this kind, searched with one potential, a second search with twice the tries found a path more than 0.1 eV lower, or one with no barrier, in 16, where barriers averaged 0.9 eV. Three slower ones hadn't ended, and neither search can find a mechanism that wasn't among its routes.", "On our structures, mostly of non-metals, VASP's single points repeated 133 of r²SCAN+rVV10's barriers to 0.008 eV on average (1% of their mean size), and 159 reaction energies to 0.012 eV (1%). A finer k-mesh moved such values by under 0.01 eV on average (under 1%), and by 0.17 eV at most.", "Energies are electronic ones, extrapolated to no smearing, with no zero-point, thermal or entropy terms and no spin–orbit coupling. They hold for this slab and coverage, and the slab's size wasn't varied for this case."], "reacting_bonds": {"site_and_mechanism": "with the ligand's H brought to a W atom bonded to one C and ten W", "bonds_to_break": ["C66–H71"], "pairs_that_the_search_drew_together": ["H71–W53"], "bonds_free_to_break_or_stay": ["C65–W52", "C65–W53", "C65–W56", "C66–W56"]}, "outcome": "One saddle was found on the path.", "values": [{"quantity": "barrier", "definition": "The energy of the saddle less that of the surface before the step. The path itself starts 0.04 eV above the latter, and no barrier between those two was calculated.", "eV": {"r²SCAN+rVV10": 0.26, "rev-vdW-DF2": 0.26, "RPBE": 0.31}, "agreement": "The slab's 2 methods with dispersion span 0.00 eV, or 0% of r²SCAN+rVV10's value.", "zero_point_term_to_add_eV": {"r²SCAN+rVV10": -0.13}}, {"quantity": "reverse barrier", "definition": "The energy of the saddle less that of the path's end.", "eV": {"r²SCAN+rVV10": 0.73, "rev-vdW-DF2": 0.66, "RPBE": 0.65}, "agreement": "The slab's 2 methods with dispersion span 0.07 eV, or 10% of r²SCAN+rVV10's value.", "zero_point_term_to_add_eV": {"r²SCAN+rVV10": -0.02}}, {"quantity": "reaction energy", "definition": "The energy of the path's end less that of the surface before the step. It's negative where the step releases energy. The product is the minimum in which this path ends, and may not be the lowest.", "eV": {"r²SCAN+rVV10": -0.47, "rev-vdW-DF2": -0.4, "RPBE": -0.34}, "agreement": "The slab's 2 methods with dispersion agree on the sign, and span 0.07 eV, or 15% of r²SCAN+rVV10's value. RPBE, without dispersion, has the same sign as r²SCAN+rVV10.", "zero_point_term_to_add_eV": {"r²SCAN+rVV10": -0.12}}, {"quantity": "reaction energy to the lowest product found", "definition": "The same equation's energy, to the lowest product of a separate search over sites and conformers, which a learned potential proposed and DFT relaxed. No path to that product was calculated. This case's series take this value. Its route or site, before it relaxed: with the ligand's H brought to a W atom bonded to one C and ten W. In it C65 is bonded to H67, H68, C66, W51, W56 and W52; C66 is bonded to H70, H69, C65, W56 and W55; H71 is bonded to W53, W57 and W56.", "eV": {"r²SCAN+rVV10": -0.78, "rev-vdW-DF2": -0.66, "RPBE": -0.56}, "agreement": "The slab's 2 methods with dispersion agree on the sign, and span 0.12 eV, or 15% of r²SCAN+rVV10's value. RPBE, without dispersion, has the same sign as r²SCAN+rVV10."}], "rate_constants": {"about": "log₁₀ of rates in s⁻¹ over one saddle at one site, by harmonic transition-state theory. Each takes its method's energies, and r²SCAN+rVV10's quantum vibrations of the atoms that the zero-point terms cover, with those under 50 cm⁻¹ raised to that. The spread is that of the methods with dispersion. It isn't the whole error, since tunnelling, other paths, anharmonic motion and the other atoms' entropy are left out. None is given where a barrier is too low for the theory, or from a molecule that the method binds by under 3kT. They haven't been checked against measurements, and aren't rates of growth or etching.", "tables": [{"of": "From the surface before the step over the saddle.", "rates": [{"celsius": 100, "log10_per_second": {"r²SCAN+rVV10": 10.9, "rev-vdW-DF2": 10.9, "RPBE": 10.3}, "spread_in_decades": 0.0}, {"celsius": 200, "log10_per_second": {"r²SCAN+rVV10": 11.3, "rev-vdW-DF2": 11.3, "RPBE": 10.8}, "spread_in_decades": 0.0}, {"celsius": 300, "log10_per_second": {"r²SCAN+rVV10": 11.6, "rev-vdW-DF2": 11.6, "RPBE": 11.2}, "spread_in_decades": 0.0}, {"celsius": 400, "log10_per_second": {"r²SCAN+rVV10": 11.8, "rev-vdW-DF2": 11.8, "RPBE": 11.5}, "spread_in_decades": 0.0}]}, {"of": "Backwards from the path's end over the saddle.", "rates": [{"celsius": 100, "log10_per_second": {"r²SCAN+rVV10": 3.1, "rev-vdW-DF2": 4.1, "RPBE": 4.2}, "spread_in_decades": 1.0}, {"celsius": 200, "log10_per_second": {"r²SCAN+rVV10": 5.2, "rev-vdW-DF2": 6.0, "RPBE": 6.1}, "spread_in_decades": 0.8}, {"celsius": 300, "log10_per_second": {"r²SCAN+rVV10": 6.6, "rev-vdW-DF2": 7.3, "RPBE": 7.4}, "spread_in_decades": 0.7}, {"celsius": 400, "log10_per_second": {"r²SCAN+rVV10": 7.6, "rev-vdW-DF2": 8.1, "RPBE": 8.2}, "spread_in_decades": 0.5}]}]}, "states": {"about": "All of these are r²SCAN+rVV10's, unless a key names another method. An atom's number is its place in the cell, and a bonded neighbour is any atom within about 1.3 times the sum of the covalent radii, which at a saddle can be a mere contact. Energies count from the surface before the step, with any arriving gas far away. An imaginary wavenumber is from DFT's curvature along a direction that the optimiser's model gave, so its size is a lower limit. Stiff vibrations are the harmonic ones above 1300 cm⁻¹, of the atoms around the reacting bonds alone. A d band's centre is taken from 10 eV below the Fermi level to 5 eV above. The dipole is the whole cell's, and is positive where its positive end is on top.", "in_order": [{"state": "the surface before the step", "is": "a minimum", "energy_eV": 0.0, "lengths_Å": {"C66–H71": 1.09, "H71–W53": 3.86, "C65–W52": 2.45, "C65–W53": 2.45, "C65–W56": 2.26, "C66–W56": 2.53}, "bonded_neighbours_Å": {"W52": "H68 2.15, C65 2.45, 10 W at 2.69 to 3.16", "W53": "H67 2.14, C65 2.45, 10 W at 2.69 to 3.16", "W56": "H69 2.05, C65 2.26, C66 2.53, 10 W at 2.74 to 3.18", "C65": "H67 1.13, H68 1.13, C66 1.52, W56 2.26, W53 2.45, W52 2.45", "C66": "H70 1.09, H71 1.09, H69 1.15, C65 1.52, W56 2.53", "H71": "C66 1.09"}, "bader_charges_e": {"W52": 0.1, "W53": 0.1, "W56": 0.26, "C65": -0.5, "C66": -0.03, "H71": 0.05}, "work_function_eV": 4.32, "d_band_centres_from_the_fermi_level_eV": {"W52": -0.36, "W53": -0.36, "W56": -0.44}, "dipole_e_Å": 0.47}, {"state": "the path's start", "is": "a minimum", "energy_eV": 0.04, "lengths_Å": {"C66–H71": 1.16, "H71–W53": 2.01, "C65–W52": 2.43, "C65–W53": 2.38, "C65–W56": 3.52, "C66–W56": 3.68}, "other_bonds_since_the_reactants": "W49–C65, W49–H67 and W53–C66 formed, and W53–H67 and W56–H69 parted"}, {"state": "the saddle", "is": "a saddle", "energy_eV": 0.26, "lengths_Å": {"C66–H71": 1.52, "H71–W53": 1.81, "C65–W52": 2.42, "C65–W53": 2.34, "C65–W56": 3.49, "C66–W56": 3.52}, "imaginary_wavenumber_per_cm": 1009, "stiff_vibrations_per_cm": [1305, 1444, 1809, 2470, 2584, 3070, 3150], "bonded_neighbours_Å": {"W52": "H68 2.09, C65 2.42, 10 W at 2.69 to 3.18", "W53": "H71 1.81, C66 2.30, C65 2.34, 10 W at 2.75 to 3.19", "W56": "10 W at 2.64 to 3.18", "C65": "H67 1.13, H68 1.14, C66 1.49, W49 2.32, W53 2.34, W52 2.42", "C66": "H70 1.09, H69 1.09, C65 1.49, W53 2.30", "H71": "W53 1.81"}, "bader_charges_e": {"W52": 0.1, "W53": 0.35, "W56": -0.02, "C65": -0.5, "C66": -0.16, "H71": -0.16}, "work_function_eV": 4.38, "dipole_e_Å": 0.43, "other_bonds_since_the_reactants": "W49–C65 and W49–H67 formed, and W53–H67 and W56–H69 parted"}, {"state": "the path's end", "is": "a minimum", "energy_eV": -0.47, "lengths_Å": {"C66–H71": 2.6, "H71–W53": 2.02, "C65–W52": 2.37, "C65–W53": 2.36, "C65–W56": 3.51, "C66–W56": 3.5}, "stiff_vibrations_per_cm": [1433, 2479, 2560, 3073, 3147], "bonded_neighbours_Å": {"W52": "H68 2.08, C65 2.37, 10 W at 2.68 to 3.19", "W53": "H71 2.02, C66 2.18, C65 2.36, 10 W at 2.77 to 3.23", "W56": "10 W at 2.67 to 3.17", "C65": "H67 1.14, H68 1.14, C66 1.48, W49 2.30, W53 2.36, W52 2.37", "C66": "H69 1.09, H70 1.09, C65 1.48, W53 2.18", "H71": "W57 1.91, W58 1.99, W53 2.02"}, "bader_charges_e": {"W52": 0.13, "W53": 0.51, "W56": -0.02, "C65": -0.52, "C66": -0.26, "H71": -0.47}, "work_function_eV": 4.57, "dipole_e_Å": 0.32, "other_bonds_since_the_reactants": "W49–C65, W49–H67, W53–C66, W57–H71 and W58–H71 formed, and W53–H67 and W56–H69 parted"}]}, "structures": {"about": "Positions in Å of the reacting groups and the atoms that hold them, with the vacuum along +z. The slab is periodic in its plane, so two bonded atoms may be printed a cell apart. The minima and saddles are r²SCAN+rVV10's.", "the path's start": "W49 3.62 5.20 12.65; W52 4.60 2.58 12.67; W53 6.37 5.15 12.74; W56 7.35 2.54 12.62; W57 9.14 5.16 12.62; W58 8.21 7.74 12.64; C65 4.85 4.30 14.36; C66 6.02 4.80 15.20; H67 3.92 4.83 14.73; H68 4.65 3.22 14.66; H69 6.41 4.01 15.85; H70 5.76 5.69 15.77; H71 7.00 5.09 14.65", "the saddle": "W49 3.61 5.20 12.66; W52 4.60 2.59 12.67; W53 6.38 5.16 12.77; W56 7.35 2.52 12.61; W57 9.13 5.15 12.64; W58 8.21 7.75 12.63; C65 4.91 4.30 14.36; C66 6.15 4.78 15.03; H67 4.01 4.89 14.73; H68 4.71 3.21 14.65; H69 6.67 4.01 15.59; H70 6.04 5.71 15.58; H71 7.42 5.00 14.23", "the path's end": "W49 3.60 5.19 12.65; W52 4.59 2.59 12.67; W53 6.38 5.13 12.83; W56 7.36 2.54 12.63; W57 9.15 5.15 12.64; W58 8.20 7.76 12.65; C65 4.81 4.24 14.36; C66 6.03 4.80 14.96; H67 3.88 4.81 14.69; H68 4.63 3.15 14.66; H69 6.70 4.09 15.44; H70 5.89 5.70 15.55; H71 7.91 6.11 13.72"}, "run_times": ["search for the lowest product with the learned potential PET-MAD and D3(BJ), 2 runs (71 to 72 atoms): 226 to 332 s each on 16 vCPUs (AMD EPYC, Intel Xeon).", "first guesses at the step's saddles with the learned potential PET-MAD and D3(BJ), 2 runs (71 to 72 atoms): 261 s each on 16 vCPUs (AMD EPYC, Intel Xeon).", "relaxations with a learned potential, and not DFT, 2 runs (71 atoms): 27 s each on one shared H100.", "checks of the proposed structures with the learned potential PET-MAD and D3(BJ), 3 runs (71 to 72 atoms): 28 to 38 s each on 8 vCPUs (AMD EPYC, Intel Xeon).", "r²SCAN+rVV10 relaxation in our DFT code, with the learned potential PET-MAD choosing the steps, 10 runs (64 to 71 atoms): 87 to 1,634 s each on 16 vCPUs (AMD EPYC, Intel Xeon).", "r²SCAN+rVV10 single point in our DFT code, with a search for lower electronic states, 13 runs (64 to 71 atoms): 439 to 2,406 s each on 16 vCPUs (AMD EPYC, AMD EPYC 9755, Intel Xeon).", "r²SCAN+rVV10 relaxation of a molecule in our DFT code, with the learned potential PET-MAD choosing the steps (8 atoms): 16 s on 8 vCPUs (AMD EPYC).", "r²SCAN+rVV10 single point of a molecule in our DFT code, with a search for lower electronic states (8 atoms): 13 s on 8 vCPUs (AMD EPYC).", "search for the step's paths with the learned potential PET-MAD and D3(BJ) (71 atoms): 1,561 s on 16 vCPUs (AMD EPYC).", "searches for saddles and their ends with a learned potential, and not DFT, 3 runs (71 atoms): 7 to 144 s each on one shared H100.", "turning groups about their bonds, with no energies: 2 s on 4 vCPUs (AMD EPYC).", "r²SCAN+rVV10 search for saddles and their ends in our DFT code, with the learned potential PET-MAD choosing the steps (71 atoms): 3,655 s on 16 vCPUs (Intel Xeon).", "rev-vdW-DF2 single point in our DFT code, with a search for lower electronic states, 2 runs (71 atoms): 389 to 402 s each on 16 vCPUs (AMD EPYC, Intel Xeon).", "RPBE single point in our DFT code, with a search for lower electronic states, 2 runs (71 atoms): 294 to 610 s each on 16 vCPUs (AMD EPYC, Intel Xeon).", "rev-vdW-DF2 single points on 2 structures in our DFT code, with a search for lower electronic states (71 atoms): 796 s on 16 vCPUs (AMD EPYC).", "RPBE single points on 2 structures in our DFT code, with a search for lower electronic states (71 atoms): 431 s on 16 vCPUs (AMD EPYC).", "r²SCAN+rVV10 force constants by finite differences in our DFT code, 3 runs (71 atoms): 2,455 to 4,478 s each on 16 vCPUs (Intel Xeon)."]}